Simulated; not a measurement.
{"formula": "Pr", "space_group": "P6_3/mmc", "property": "Bader charges", "method": {"name": "r²SCAN, with Bader's analysis of the density", "program": "our DFT code", "known_error": "In our tests on ten compounds of lanthanides with 4f in the core, our DFT code's charge on the lanthanide was 0.03 to 0.08 e higher than VASP's, and no other element's differed by more."}, "notes": ["A Bader charge is not an oxidation state: in a salt it's usually smaller, and in an alloy it also counts how the atoms share the space.", "Our own script averages the atoms' charges, and gives any maximum of the density on a bond between two like atoms of a non-metal or metalloid to those atoms.", "Electrons between the atoms, as in an electride, count as an atom's unless the density has a maximum there.", "The remaining notes are on the crystal's structure and ground state.", "Pr is calculated as trivalent, with its 4f electrons held in the core, so their moment and levels are left out. Its PAW file is pslibrary's, regenerated with an added f projector that was set by agreement with VASP."], "caution": "The crystal's structure or ground state is in some doubt; see the notes after the results.", "structure": {"cell": {"a": 3.768, "c": 6.089}, "sites": [["Pr", "2c", "1/3", "2/3", 0.25]], "relaxed_in": "r²SCAN", "starting_structure": "a calculated one from the Materials Project"}, "values": {"mean_charges_e": {"Pr": 0.0}, "mean_basin_volumes_Å3": {"Pr": 37.4}}, "ground_state": {"method": "r²SCAN", "program": "our DFT code", "energy_above_hull_meV_per_atom": 26, "magnetic_order_without_4f_moments": "ferromagnetic"}, "notes_on_the_results": {"notes": ["The remaining notes are on the crystal's structure and ground state.", "The crystal's relaxation began in space group Cmcm with 2 atoms in the primitive cell, and ended within 0.03 Å of the higher symmetry of space group P6_3/mmc.", "Another structure of this formula, a measured one (COD 9008527) in space group P6_3/mmc too but with its atoms arranged differently, lies 26 meV per atom below the crystal.", "DFT often gives a metal weak moments, outside its 4f shells, that the real one lacks, so this one's may not be real. In the real crystal, ordered 4f spins can induce such weak moments, and set their order."]}, "run_times": {"this_property": ["Our DFT code, r²SCAN single point with Bader charges, 2 runs (2 atoms, 2,800 k-points, spin-polarised): 46 to 60 s each on 4 vCPUs (AMD EPYC)."]}}